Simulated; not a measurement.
{"formula": "Sr2AgBiS4", "space_group": "P2/m", "property": "refractive index and optical absorption", "method": {"name": "r²SCAN with spin–orbit coupling, by independent particles, with the shift that would give HSE06's gap without the coupling, and without excitons, local fields or phonons", "program": "dft", "known_error": "In our tests it missed 15 measured gaps of compounds of Tl, Pb or Bi by 0.4 eV on average, mostly too low, and eight refractive indices were 4% too high."}, "notes": ["Each transition is smeared by 0.1 eV, which limits how well an onset is placed.", "The remaining notes are on the crystal's structure and ground state.", "r²SCAN+rVV10 puts Cu's and Ag's filled d levels too high, so such a compound's gap is typically 0.6 to 1.1 eV too narrow, and can close.", "With spin–orbit coupling a gap in r²SCAN+rVV10 is usually too narrow, so it needn't be nearer the real one than the gap without."], "caution": "Some of these results are doubtful; see the notes after them.", "structure": {"cell": {"a": 7.003, "b": 4.157, "c": 7.197, "beta": 109.83}, "sites": [["Ag", "1a", 0, 0, 0], ["Sr", "1e", 0.5, 0.5, 0], ["Sr", "1g", 0.5, 0, 0.5], ["Bi", "1f", 0, 0.5, 0.5], ["S", "2m", 0.2368, 0, 0.7427], ["S", "2n", 0.2344, 0.5, 0.249]], "relaxed_in": "r²SCAN+rVV10", "starting_structure": "a calculated one from the Alexandria database"}, "values": {"refractive_index_at_long_wavelengths": 2.68, "electronic_permittivity": 7.2, "refractive_index_at_589_nm": 3.01, "refractive_index_at_589_nm_by_polarisation": {"at 43° from a": 2.85, "along b": 3.0, "at 23° from c": 3.17}, "birefringence_at_long_wavelengths": 0.192, "birefringence_at_589_nm": 0.324, "abbe_number": null, "onset_of_direct_absorption_at_1_per_μm_eV": 1.64, "onset_above_band_gap_eV": 0.29, "onset_of_direct_absorption_at_10_per_μm_eV": 2.64, "direct_absorption_at_589_nm_per_μm": 4.3, "efficiency_of_an_ideal_solar_cell_0.5_μm_thick_by_direct_absorption_percent": 24.6}, "ground_state": {"method": "r²SCAN+rVV10", "program": "dft", "energy_above_hull_meV_per_atom": 76, "magnetic_order": "none"}, "notes_on_the_results": {"notes": ["Every transition is moved up by 0.55 eV, which without the coupling would make the least direct gap 1.83 eV, as in HSE06. The coupling narrows r²SCAN's least direct gap by 0.48 eV, to 0.79 eV, which the shift makes 1.35 eV. It narrows r²SCAN's band gap by 0.48 eV, and the same change turns the 1.83 eV in HSE06 into 1.35 eV.", "Some polarisation reaches 1 per μm at 1.56 eV, and at 2.01 eV all of them do, a spread of 0.45 eV. The first polarisation lies along b and the last nearly perpendicular to the bc plane, 90° apart.", "Up to 8 eV, the mean ε₂, smoothed by 0.1 eV, has a peak of 9.8 at 5.8 eV.", "Light of 589 nm lies above the direct gap, so the index there is the real part of a complex one, which we haven't tested and which can change fast with the wavelength. The mean index rises by 0.2040 from 656 to 486 nm, for an Abbe number of 9.8, which doesn't count, since the crystal absorbs at or near those wavelengths.", "Sunlight (AM1.5G) offers 34.8 mA/cm² above the band gap of 1.35 eV, of which a film 500 nm thick on a mirror, with no reflection at its front, absorbs 25.6. With only the radiative loss of a perfect absorber with that gap, a film's efficiency would be 24.6%.", "Without the coupling, by the same functional and shift, absorption would reach 1 per μm at 2.36 eV, which is 0.53 eV above its band gap of 1.83 eV; the spread between polarisations would be 0.41 eV; at 589 nm the absorption would be 0.51 per μm and the index 2.83; a film's efficiency would be 15.5%."]}, "run_times": {"this_property": ["r²SCAN single point, 2 runs (8 atoms): 7 s (54 k-points) and 12 s (210 k-points) on 4 vCPUs (AMD EPYC).", "r²SCAN single point with band energies, 3 runs (8 atoms, 54 k-points): from 9 s (bands at 22 k-points) to 13 s (bands at 114 k-points) on 4 vCPUs (AMD EPYC), summing to 32 s.", "HSE06 single point with band energies (8 atoms, 80 k-points, bands at 5 k-points): 16 s on 16 vCPUs (AMD EPYC).", "r²SCAN+SOC single point with band energies (8 atoms, 54 k-points, with a search for the band edges over many further k-points): 9 s on 16 vCPUs (AMD EPYC).", "r²SCAN+SOC single point with independent-particle optics (8 atoms, 300 k-points, 2,400-point k-mesh for the optics, 172 bands): 6.5 min on 16 vCPUs (AMD EPYC).", "r²SCAN single point with independent-particle optics (8 atoms, 300 k-points, 2,400-point k-mesh for the optics, 86 bands): 41 s on 16 vCPUs (AMD EPYC).", "r²SCAN single point with independent-particle optics (8 atoms, 96 k-points, 48-point k-mesh for the optics, 86 bands, k·p interpolation between the k-points): 44 s on 4 vCPUs (AMD EPYC).", "Together these used 2.1 vCPU-hours."]}}